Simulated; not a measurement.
{"formula": "Mg6Pt2Ag", "space_group": "P-3m1", "property": "Bader charges", "method": {"name": "r²SCAN, with Bader's analysis of the density", "program": "our DFT code", "known_error": "In our tests on over 100 crystals, our DFT code's and VASP's mean charges of an element differed by 0.01 e in the median, and by about 0.3 e at most, in perchlorates, where our DFT code's match a calculation with all the electrons."}, "notes": ["Sites are numbered by element in the order of the structure's list, and are given only where an element's atoms differ by 0.05 e or more.", "A Bader charge is not an oxidation state: in a salt it's usually smaller, and in an alloy it also counts how the atoms share the space.", "Our own script averages the atoms' charges, and gives any maximum of the density on a bond between two like atoms of a non-metal or metalloid to those atoms.", "Electrons between the atoms, as in an electride, count as an atom's unless the density has a maximum there.", "The values leave out spin–orbit coupling."], "values": {"mean_charges_e": {"Mg": 1.5, "Pt": -3.83, "Ag": -1.35}, "charges_of_unlike_sites_e": {"Mg1": 1.48, "Mg2": 1.57, "Mg3": 1.45}, "mean_basin_volumes_Å3": {"Mg": 6.6, "Pt": 45.8, "Ag": 26.9}}, "structure": {"cell": {"a": 4.606, "c": 8.607}, "sites": [["Mg", "2c", 0, 0, 0.306], ["Mg", "2d", "1/3", "2/3", 0.0961], ["Mg", "2d", "1/3", "2/3", 0.437], ["Pt", "2d", "1/3", "2/3", 0.7539], ["Ag", "1a", 0, 0, 0]], "relaxed_in": "r²SCAN", "starting_structure": "a calculated one from the Alexandria database"}, "ground_state": {"method": "r²SCAN", "program": "our DFT code", "energy_above_hull_meV_per_atom": 67, "magnetic_order": "none"}, "run_times": {"this_property": ["Our DFT code, r²SCAN single point with Bader charges (9 atoms, 726 k-points): 23 s on 4 vCPUs (AMD EPYC)."]}}